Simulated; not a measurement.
{"formula": "Sn3GeSe4", "space_group": "Pm", "property": "electric field gradients and quadrupole couplings", "method": {"name": "r²SCAN+rVV10", "program": "dft", "known_error": "In our tests on 74 crystals, 83 quadrupole couplings of various elements lay typically 10% from the measured ones, and within 25% four times in five, though small ones can be far off."}, "notes": ["The gradients are for atoms at rest. Vzz is the tensor's principal value of largest size. A coupling is the size of eQVzz/h, for the isotope's tabulated quadrupole moment Q (Stone, IAEA, INDC(NDS)-0833, 2021). A site's number counts its element's sites in the structure's order.", "Spin–orbit coupling is left out, which can move the gradients at and beside Sn. In our tests it moved some heavy elements' by next to nothing, and Bi's in Bi₂Se₃ by over half."], "caution": "Some of these results are doubtful; see the notes after them.", "values": {"sites": {"Sn1": {"Vzz_1e21_V_per_m2": -10.8, "asymmetry": 0.44}, "Sn2": {"Vzz_1e21_V_per_m2": -11.6, "asymmetry": 0.24}, "Sn3": {"Vzz_1e21_V_per_m2": -12.6, "asymmetry": 0.25}, "Ge": {"Vzz_1e21_V_per_m2": -7.45, "asymmetry": 0.23, "Vzz_axis": "at 43° to its shortest bond (to Se)", "isotope": "73Ge", "quadrupole_coupling_size_MHz": 35.3, "highest_NQR_line_MHz": 5.86}, "Se1": {"Vzz_1e21_V_per_m2": -11.6, "asymmetry": 0.73}, "Se2": {"Vzz_1e21_V_per_m2": -7.24, "asymmetry": 0.13}, "Se3": {"Vzz_1e21_V_per_m2": -6.68, "asymmetry": 0.47}, "Se4": {"Vzz_1e21_V_per_m2": -8.0, "asymmetry": 0.89}}}, "structure": {"cell": {"a": 4.579, "b": 4.039, "c": 11.367, "beta": 90.19}, "sites": [["Sn", "1a", 0, 0, 0], ["Sn", "1a", 0.2706, 0, 0.4906], ["Sn", "1b", 0.4959, 0.5, 0.7297], ["Ge", "1b", 0.7556, 0.5, 0.2351], ["Se", "1a", 0.3972, 0, 0.2528], ["Se", "1a", 0.8991, 0, 0.7574], ["Se", "1b", 0.4025, 0.5, 0.9668], ["Se", "1b", 0.8691, 0.5, 0.4547]], "relaxed_in": "r²SCAN+rVV10", "starting_structure": "a calculated one from the Open Quantum Materials Database"}, "ground_state": {"method": "r²SCAN+rVV10", "program": "dft", "energy_above_hull_meV_per_atom": 14, "magnetic_order": "none"}, "notes_on_the_results": {"notes": ["By Löwdin's projections, Ge's p orbital along the axis of Vzz holds 0.79 electrons, and the two across it 0.62 each on average. These counts move charge from anions to cations, so they compare only between sites with like neighbours, and to about 0.03 electron. In our tests an imbalance of under 0.2 electron followed the gradient poorly.", "Where the asymmetry is near 1, Vzz's sign and axis say little.", "The remaining notes are on the crystal's structure and ground state.", "At its size, the gap in r²SCAN+rVV10 is typically 20 to 40% too narrow, by our tests, and can be under half the real one."]}, "run_times": {"this_property": ["r²SCAN+rVV10 single point with electric field gradients (8 atoms, 192 k-points): 24 s on 4 vCPUs (AMD EPYC).", "r²SCAN+rVV10 single point (8 atoms, 192 k-points): 37 s on 4 vCPUs (AMD EPYC).", "Together these used 4.1 vCPU-minutes."]}}